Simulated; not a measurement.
{"formula": "MnAu3Zn4", "space_group": "I4/mmm", "property": "relaxed structure and formation energy", "method": {"name": "r²SCAN", "program": "our DFT code", "known_error": "On magnetic metals in our tests, it missed measured formation enthalpies by 0.08 eV per atom and volumes by 2% on average. Its competing phases and elements may have used any of our builds. Put on one zero, their energies agreed within 0.13 meV per atom in nine of ten, but about one magnetic run in fifty ended in another state."}, "notes": ["A learned potential took the relaxation's first steps, and DFT finished it. No distortion of lower symmetry was looked for, except any that an order of spins or orbitals brings, so the crystal may be unstable against one.", "The values with spin–orbit coupling rest on a further run, with no atom moved and the spins started along c. All the others leave it out. In our tests on six compounds, our DFT code and VASP differed by 0.01 eV per atom on average in the coupling's effect on the formation energy.", "The hull is built from a list of measured and predicted phases of these elements, in the same method. Most of those were relaxed by a learned potential and then loosely by DFT, which in a few left the potential's cell as it was.", "In our tests the cohesive energies of 22 transition metals missed by 0.4 eV per atom on average, and a compound carries its elements' errors in proportion.", "The states at the Fermi level are averaged over about 0.1 eV.", "A label such as Au1 counts that element's sites, in the structure's order.", "The formation energy is relative to antiferromagnetic δ-Mn (lower in r²SCAN than its usual form), fcc Au and hcp Zn.", "Our list of phases has no other structure of this formula, so none was compared.", "r²SCAN can give a metal moments that are too large, or that the real one lacks, and can choose the wrong order."], "caution": "Some of these results are doubtful; see the notes after them.", "structure": {"cell": {"a": 4.568, "c": 11.8}, "sites": [["Mn", "2a", 0, 0, 0], ["Au", "2b", 0, 0, 0.5], ["Au", "4e", 0, 0, 0.2374], ["Zn", "8g", 0, 0.5, 0.1241]], "relaxed_in": "r²SCAN", "before_relaxation": {"source": "a calculated one from the Alexandria database", "space_group": "I4/mmm", "cell": {"a": 4.617, "c": 11.88}, "sites": [["Mn", "2a", 0, 0, 0], ["Au", "2b", 0, 0, 0.5], ["Au", "4e", 0, 0, 0.2378], ["Zn", "8g", 0, 0.5, 0.1223]]}}, "values": {"formation_energy_eV_per_atom": -0.206, "energy_above_hull_meV_per_atom": 28, "cohesive_energy_eV_per_atom": 2.63, "band_gap_eV": 0.0, "states_at_fermi_level_per_eV_per_atom": 0.22, "unenhanced_sommerfeld_coefficient_mJ_per_K2_per_mol_of_atoms": 0.51, "density_g_per_cm3": 12.24, "volume_Å3_per_atom": 15.39, "magnetic_order": "ferromagnetic", "kind_of_order_is_decided_in_this_method": true, "net_moment_μB_per_formula_unit": 4.15, "formation_energy_with_spin_orbit_eV_per_atom": -0.216, "band_gap_with_spin_orbit_eV": 0.0, "states_at_fermi_level_with_spin_orbit_per_eV_per_atom": 0.23, "dimensions_of_bonding": 3, "is_polar": false, "nearest_neighbours_Å": {"Au–Zn": 2.65, "Mn–Zn": 2.71}, "neighbours": {"Mn": "8 Zn at 2.71 Å and 2 Au at 2.80 Å", "Au1": "8 Zn at 2.71 Å and 2 Au at 3.10 Å", "Au2": "8 Zn (4 at 2.65 and 4 at 2.81 Å), 1 Mn at 2.80 Å and 1 Au at 3.10 Å", "Zn": "6 Au (2 at 2.65, 2 at 2.71 and 2 at 2.81 Å), 2 Mn at 2.71 Å and 2 Zn at 2.93 and 2.97 Å"}, "lowest_mixture_of_other_formulas": [{"formula": "Au2Zn3", "space_group": "Cmcm", "share_of_atoms": 0.417, "formation_energy_eV_per_atom": -0.211, "structure_is_from": "Alexandria"}, {"formula": "AuZn3", "space_group": "Pm-3n", "share_of_atoms": 0.333, "formation_energy_eV_per_atom": -0.18, "structure_is_from": "the Materials Project"}, {"formula": "MnAu", "space_group": "P4/mmm", "share_of_atoms": 0.25, "formation_energy_eV_per_atom": -0.345, "structure_is_from": "the Materials Project"}], "energy_above_that_mixture_meV_per_atom": 28}, "notes_on_the_results": {"notes": ["In a separate calculation of its elastic constants at 0 K, a strain lowered the structure's energy, so it came out mechanically unstable. These values are for it undistorted."]}, "run_times": {"relaxation_and_ground_state": ["The learned potential PET-OMat, first guess at the structure, which DFT may not use (8 atoms): 10 s on 4 vCPUs (AMD EPYC).", "Our DFT code, r²SCAN single point, 7 runs (spin-polarised): from 8 s (8 atoms, 75 k-points) to 27 s (16 atoms, 196 k-points, light settings) on 4 vCPUs (AMD EPYC), summing to 95 s.", "Our DFT code, r²SCAN single point, 5 runs (spin-polarised): from 11 s (16 atoms, 200 k-points, light settings) to 24 s (16 atoms, 288 k-points, light settings) on 16 vCPUs (AMD EPYC), summing to 91 s.", "Our DFT code, r²SCAN relaxation, 4 runs (spin-polarised): from 13 s (8 atoms, 288 k-points, 7 steps) to 24 s (16 atoms, 144 k-points, 6 steps) on 16 vCPUs (AMD EPYC), summing to 77 s.", "Our DFT code, r²SCAN single point with band energies (8 atoms, 864 k-points, bands at 153 k-points, spin-polarised): 19 s on 16 vCPUs (AMD EPYC).", "Our DFT code, r²SCAN single point with density of states (8 atoms, 147 k-points, 1,176-point k-mesh for the density of states, spin-polarised): 16 s on 16 vCPUs (AMD EPYC).", "Our DFT code, r²SCAN+SOC single point with density of states (8 atoms, 147 k-points, 1,176-point k-mesh for the density of states): 21 s on 16 vCPUs (AMD EPYC).", "Together these used 67 vCPU-minutes."]}}